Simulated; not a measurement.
{"formula": "CaCu(SeO3)2", "space_group": "C2/c", "property": "band gap", "method": {"name": "HSE06, without phonons or spin–orbit coupling", "program": "dft", "known_error": "In our tests on nine magnetic oxides of copper, HSE06's gap was always wider than the measured one, by 1.4 eV on average."}, "notes": ["Whether the gap is direct is judged in the zone of the magnetic cell, which is twice as large as the crystal's primitive cell and folds its bands.", "Excitations within a partly filled d shell can absorb light far below this gap.", "The remaining notes are on the crystal's structure and ground state.", "r²SCAN binds monovalent Cu in oxides too weakly against divalent Cu and the metal, by about 0.1 eV for each Cu atom in our test against measurement. So it makes Cu₂O unstable against CuO and Cu, though the real one is stable.", "r²SCAN can choose the wrong magnetic order, or give one to a crystal that really has none."], "values": {"band_gap_eV": 3.95, "gap_type": "indirect, but nearly direct", "least_direct_gap_eV": 3.97, "sizes_of_the_largest_moments_within_atomic_spheres_μB": {"Cu": 0.73}}, "structure": {"cell": {"a": 7.808, "b": 5.124, "c": 14.175, "beta": 89.73}, "sites": [["Ca", "4e", 0, 0.0669, 0.25], ["Cu", "4a", 0, 0, 0], ["Se", "8f", 0.148, 0.4989, 0.0974], ["O", "8f", 0.0483, 0.2039, 0.6114], ["O", "8f", 0.0272, 0.2926, 0.4135], ["O", "8f", 0.2041, 0.428, 0.2076]], "relaxed_in": "r²SCAN", "starting_structure": "a calculated one from the Open Quantum Materials Database"}, "ground_state": {"method": "r²SCAN", "program": "dft", "energy_above_hull_meV_per_atom": 4, "band_gap_eV": 1.8, "magnetic_order": "antiferromagnetic"}, "run_times": {"this_property": ["HSE06 single point with band energies (40 atoms, 18 k-points, bands at 7 k-points, spin-polarised): 2.2 min on 32 vCPUs (AMD EPYC)."]}}